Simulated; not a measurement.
{"formula": "Na2SnO3", "space_group": "C2/c", "property": "effective masses", "method": {"name": "r²SCAN without spin–orbit coupling or phonons, as the bare bands' conductivity masses, averaged over each edge's carriers at 300 K", "program": "The DFT code and BoltzTraP2 26.3.1", "known_error": "We have no test on bands as narrow as its holes', whose masses depend strongly on the functional, and whose real carriers often hop as small polarons, while in our tests the electrons' masses of 12 semiconductors were 8% off HSE06's."}, "notes": ["A carrier's mass is the harmonic mean over directions.", "The distance to the next band is the least at one k-point, among the states within 0.1 eV of the edge.", "Coordinates of k are in the reciprocal axes of the conventional cell.", "The remaining notes are on the crystal's structure and ground state.", "The gap in r²SCAN is typically 20 to 30% too narrow, by our tests."], "structure": {"cell": {"a": 5.53, "b": 9.587, "c": 11.031, "beta": 99.8}, "sites": [["Na", "4c", 0.25, 0.25, 0], ["Na", "4e", 0, 0.5853, 0.25], ["Na", "8f", 0.2369, 0.4212, 0.4998], ["Sn", "4e", 0, 0.2511, 0.25], ["Sn", "4e", 0, 0.9184, 0.25], ["O", "8f", 0.0954, 0.0847, 0.1438], ["O", "8f", 0.1472, 0.4009, 0.1431], ["O", "8f", 0.1488, 0.2304, 0.6444]], "relaxed_in": "r²SCAN", "starting_structure": "a calculated one from the Materials Cloud three-dimensional crystals database, as copied in the data set Massive Atomic Diversity"}, "values": {"electron_mass_mₑ": 0.36, "electron_masses_by_direction_mₑ": {"along b": 0.34, "along a": 0.34, "normal to the ab plane": 0.4}, "electron_density_of_states_mass_mₑ": 0.35, "effective_density_of_conduction_states_at_300_K_per_cm3": 5.2e+18, "conduction_bottom_at": "Γ", "distance_to_the_next_conduction_band_eV": 1.2, "hole_mass_mₑ": 14, "hole_masses_by_direction_mₑ": {"at 19° from a": 13, "along b": 13, "at 19° from the normal to the ab plane": 17}, "hole_density_of_states_mass_mₑ": 26, "effective_density_of_valence_states_at_300_K_per_cm3": 3.3e+21, "valence_top_at": "zone-boundary point k = (0, 1, 0)", "distance_to_the_next_valence_band_eV": 0.0}, "ground_state": {"method": "r²SCAN", "program": "dft", "energy_above_hull_meV_per_atom": 0, "magnetic_order": "none"}, "notes_on_the_results": {"notes": ["The interpolation failed our checks on a uniform k-mesh of 245 points, so these masses are from one of 540, with any finer points near the band edges."]}, "run_times": {"this_property": ["r²SCAN single point with band energies, 10 runs (24 atoms, 32 k-points): from 15 s (bands at 137 k-points) to 60 s (bands at 757 k-points) on 16 vCPUs, summing to 4.7 min.", "r²SCAN single point with band energies (24 atoms, 32 k-points, bands at 14 k-points): 12 s on 4 vCPUs (AMD EPYC).", "BoltzTraP2, band interpolation and Boltzmann transport (24 atoms, 15 bands, 459 irreducible k-points): 11 s on 4 vCPUs (AMD EPYC).", "BoltzTraP2, band interpolation and Boltzmann transport (24 atoms, 15 bands, 1,688 irreducible k-points): 3.3 min on 32 vCPUs (AMD EPYC).", "Together these used 3.0 vCPU-hours."]}}